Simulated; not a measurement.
{"formula": "Gd5Ga3", "space_group": "P4/ncc", "property": "relaxed structure and formation energy", "method": {"name": "r²SCAN", "program": "dft", "known_error": "On alloys and other crystals with few anions or none in our tests, it missed measured formation enthalpies by 0.05 eV per atom and volumes by 1.5% on average. Its competing phases and elements may have used any of our builds. Put on one zero, their energies agreed within 0.13 meV per atom in nine of ten, but about one magnetic run in fifty ended in another state."}, "notes": ["A learned potential took the relaxation's first steps, and DFT finished it. No distortion of lower symmetry was looked for, except any that an order of spins or orbitals brings, so the crystal may be unstable against one.", "The hull is built from a list of measured and predicted phases of these elements, in the same method. Most of those were relaxed by a learned potential and then loosely by DFT, which in a few left the potential's cell as it was.", "The states at the Fermi level are averaged over about 0.1 eV.", "A label such as Gd1 counts that element's sites, in the structure's order.", "The formation energy is relative to ferromagnetic hcp Gd and α-Ga.", "r²SCAN can choose the wrong magnetic order in a metal."], "structure": {"origin_choice": 2, "cell": {"a": 7.618, "c": 14.56}, "sites": [["Gd", "4c", 0.25, 0.25, 0.2293], ["Gd", "16g", 0.0667, 0.5941, 0.1003], ["Ga", "4c", 0.25, 0.25, 0.011], ["Ga", "8f", 0.1312, 0.8688, 0.25]], "relaxed_in": "r²SCAN", "before_relaxation": {"source": "a measured one from the Crystallography Open Database", "space_group": "P4/ncc", "origin_choice": 2, "cell": {"a": 7.716, "c": 14.223}, "sites": [["Gd", "4c", 0.25, 0.25, 0.2384], ["Gd", "16g", 0.0747, 0.5874, 0.1018], ["Ga", "4c", 0.25, 0.25, 0.0035], ["Ga", "8f", 0.1292, 0.8708, 0.25]]}}, "values": {"formation_energy_eV_per_atom": -0.549, "energy_above_hull_meV_per_atom": 1, "cohesive_energy_eV_per_atom": 4.13, "band_gap_eV": 0.0, "states_at_fermi_level_per_eV_per_atom": 0.71, "unenhanced_sommerfeld_coefficient_mJ_per_K2_per_mol_of_atoms": 1.68, "density_g_per_cm3": 7.83, "volume_Å3_per_atom": 26.4, "magnetic_order": "antiferromagnetic", "kind_of_order_is_decided_in_this_method": true, "net_moment_μB_per_formula_unit": 0.0, "dimensions_of_bonding": 3, "is_polar": false, "nearest_neighbours_Å": {"Ga–Ga": 2.56, "Gd–Ga": 3.06}, "neighbours": {"Gd1": "5 Ga (4 at 3.06 and 1 at 3.18 Å) and 8 Gd (4 at 3.51 and 4 at 3.66 Å)", "Gd2": "5 Ga at 3.06 to 3.24 Å and 8 Gd at 3.41 to 3.90 Å", "Ga1": "9 Gd (4 at 3.14, 1 at 3.18 and 4 at 3.24 Å)", "Ga2": "1 Ga at 2.56 Å and 8 Gd (4 at 3.06, 2 at 3.16 and 2 at 3.18 Å)"}, "lowest_mixture_of_other_formulas": [{"formula": "Gd3Ga2", "space_group": "P4_2/mnm", "share_of_atoms": 0.625, "formation_energy_eV_per_atom": -0.586, "structure_is_by_analogy": true}, {"formula": "Gd2Ga", "space_group": "Pnma", "share_of_atoms": 0.375, "formation_energy_eV_per_atom": -0.49, "structure_is_by_analogy": true}], "energy_above_that_mixture_meV_per_atom": 1}, "measured": ["Measured at an unlisted temperature: a = 7.716 Å and c = 14.223 Å (Zhao and Corbett, Journal of Alloys and Compounds 210, 1, 1994; COD 1528253). The relaxed volume is 0.2% smaller. In the measured cell, the relaxed fractional coordinates put every atom within 0.13 Å of its measured place.", "Measured: volume 26.46 Å³/atom (diffraction)."], "notes_on_the_results": {"notes": ["The Gd₃Ga₂ in the mixture lies 15 meV per atom below a measured form, which is in space group I4/mcm (COD 1523120).", "Another structure of this formula, one built by analogy with a form of Tb₅Ga₃, in space group I4/mcm, lies 7 meV per atom above the crystal.", "The relaxed crystal is itself among the listed phases, and the Materials Project or the COD lists a sample in its space group."]}, "run_times": {"relaxation_and_ground_state": ["The learned potential PET-OMat, first guess at the structure, which DFT may not use (32 atoms): 15 s on 4 vCPUs (AMD EPYC).", "r²SCAN single point (32 atoms, 18 k-points, spin-polarised): 65 s on 4 vCPUs (Intel Xeon).", "r²SCAN single point, 82 runs (spin-polarised): from 18 s to 13 min (both of those: 32 atoms, 75 k-points, light settings) on 16 vCPUs, summing to 5.6 h.", "r²SCAN relaxation, 2 runs (32 atoms, 75 k-points, spin-polarised, 6 steps): 98 s to 1.7 min each on 16 vCPUs (Intel Xeon).", "r²SCAN single point with band energies (32 atoms, 128 k-points, bands at 72 k-points, spin-polarised): 7.0 min on 16 vCPUs (Intel Xeon).", "Together these used 92 vCPU-hours."]}}